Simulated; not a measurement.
{"conductor": "Al (fcc)", "boundary": "Σ3 (55-4)/(-1-18)[1-10] asymmetric tilt boundary", "disorientation_deg": 60.0, "series": ["The resistance of grain boundaries in Al (fcc): the misorientation of the (111) twin, on other planes through [1-10]", "The resistance of the Σ3 (55-4)/(-1-18)[1-10] asymmetric tilt boundary in cubic conductors"], "method": "Landauer transmission at zero bias between two semi-infinite perfect crystals, from plane-wave PAW DFT in our DFT code, in r²SCAN, PBEsol and LAK (the meta-GGA of Lebeda, Aschebrock and Kümmel), all on one structure. The junction's potential comes from a slab of 222 atoms, with about 15 Å or more of each crystal, k-points that span 38 Å or more, a Gaussian smearing of 0.1 eV and no search for lower electronic states. Each crystal's potential comes from a bulk run of its own. The plane waves fade out smoothly around 300 eV in r²SCAN, 300 eV in PBEsol and 570 eV in LAK. The conductance per area, G, is averaged over the electrons' energies at 300 K, with the atoms at rest, and is summed over 338 inequivalent k-points in r²SCAN, which the program refined. With G₁ and G₂ the perfect crystals' ballistic conductances, the specific resistance is 1/G − (1/G₁ + 1/G₂)/2, a formula that takes the arriving electrons' directions to be randomised. 1 fΩ m² is 10⁻¹⁵ Ω m². In r²SCAN, PBEsol and LAK we left out the program's second self-consistent run, at 300 K and on refined k-points.", "structure_found_by": "The clean boundary is flat, ordered and at 0 K. 1,750 trials on interatomic potentials, ranked by the learned potential PET-MAD, proposed its forms. r²SCAN relaxed the best in a periodic bicrystal, whose boundaries are about 19 Å apart, and this is the lowest that ended soundly, or the simplest that ties with it. It was then set between two perfect crystals at r²SCAN's lattice, which were held at the offset of that bicrystal's grains, and r²SCAN relaxed the 25 Å between them again, in a slab with about 7 Å or more of each.", "tests": "On 15 ordered grain boundaries in 11 conductors, 25 Å of each crystal in the slab changed the resistance by at most 0.5%. Relaxing a region about 10 Å thicker around each of those boundaries changed its resistance by at most 2%. As a second code, SIESTA with TBtrans repeated 200 of our smaller ordered boundaries in PBEsol, on the same structures and by the same formula. Of those, 95 had a guest, and 183 were drawn at random. It gave no result on 2 more. Our DFT code's whole resistance differed from SIESTA's by a median 1.3%, and by at most 20%.", "lab_check": "This method missed its lab check. As a share of what measured polycrystals show for each boundary crossed, which is itself uncertain by up to twofold, the median resistance of clean coincidence boundaries was about 90% in Al, 20% in Cu and 20% in Ni. Against less certain measurements it was about 50% in Au and 80% in Mo. Aluminium's coherent twin resisted 9 times as much as in its one measurement, in each of two programs. Earlier studies by this method missed too, as real boundaries in bulk metals resisted more than the calculated ones.", "results": {"r²SCAN": {"specific_resistance_fOhm_m2": 0.236, "conductance_per_fOhm_m2": 1.067, "perfect_crystal's_ballistic_conductance_per_fOhm_m2": {"lower grain": 1.39, "upper grain": 1.46}, "percent_of_channels_reflected": {"lower grain": 23.5, "upper grain": 26.9}, "percent_that_must_reflect_for_want_of_a_channel_at_the_same_wavevector_of_this_cell": {"lower grain": 5.0, "upper grain": 9.0}, "program's_estimate_of_the_k_sum's_error_in_the_conductance_percent": 0.5}, "PBEsol": {"specific_resistance_fOhm_m2": 0.218, "conductance_per_fOhm_m2": 1.131, "perfect_crystal's_ballistic_conductance_per_fOhm_m2": {"lower grain": 1.47, "upper grain": 1.53}, "percent_of_channels_reflected": {"lower grain": 23.0, "upper grain": 26.2}, "percent_that_must_reflect_for_want_of_a_channel_at_the_same_wavevector_of_this_cell": {"lower grain": 5.0, "upper grain": 9.0}, "program's_estimate_of_the_k_sum's_error_in_the_conductance_percent": 0.4}, "LAK": {"specific_resistance_fOhm_m2": 0.24, "conductance_per_fOhm_m2": 1.048, "perfect_crystal's_ballistic_conductance_per_fOhm_m2": {"lower grain": 1.37, "upper grain": 1.43}, "percent_of_channels_reflected": {"lower grain": 23.4, "upper grain": 26.8}, "percent_that_must_reflect_for_want_of_a_channel_at_the_same_wavevector_of_this_cell": {"lower grain": 5.0, "upper grain": 9.0}, "program's_estimate_of_the_k_sum's_error_in_the_conductance_percent": 0.4}}, "range_across_methods_as_percent_of_their_mean": 9.5, "resistivity_that_one_such_boundary_across_a_line_every_10_nm_would_add_uOhm_cm": {"r²SCAN": 2.36, "PBEsol": 2.18, "LAK": 2.4}, "copper_calculated_likewise": {"boundary": "Σ3 (55-4)/(-1-18)[1-10] asymmetric tilt boundary", "specific_resistance_fOhm_m2": {"r²SCAN": 0.118, "PBEsol": 0.118, "LAK": 0.121}, "this_boundary's_over_that": {"r²SCAN": 2.0, "PBEsol": 1.8, "LAK": 2.0}}, "the_boundary": {"about": "In r²SCAN, for the clean boundary in the periodic bicrystal. A bond joins atoms within 3.41 Å. An atom is disturbed if its neighbours lie, as a root mean square, over a tenth of the shortest bond from their places in either grain.", "lattice_constants_A": [3.995, 3.995, 3.995], "energy_J_m2": 0.505, "excess_volume_A3_per_A2": 0.3, "repeat's_area_A2": 64.8, "the_boundary's_plane_is": "no mirror or glide plane", "disturbed_atoms_per_nm2": 26.2, "net_bonds_missing_per_nm2": 9.3, "shortest_distances_A": {"bicrystal": {"Al–Al": 2.7}, "bulk": {"Al–Al": 2.82}}}, "its_electrons": {"method": "r²SCAN", "percent_reflected_at_0.15_eV_below_the_Fermi_level_at_it_and_0.15_eV_above": [23, 25, 26]}, "structure": {"repeat_in_the_plane_A": [[2.8246, 0.0, 0.0], [0.0, 22.9476, 0.0]], "lower_crystal": {"fills_the_heights_below_A": 7.093, "vectors_A": [[-2.8246, 0.0, 0.0], [0.0, -22.9476, 0.0], [1.4123, -2.4338, 0.2459]], "atoms_A": [["Al", 1.412, 11.474, 10.167]]}, "atoms_between_A": [["Al", 1.412, 17.73, 7.229], ["Al", 0.0, 15.3, 7.487], ["Al", 1.412, 12.873, 7.717], ["Al", 0.0, 10.446, 7.964], ["Al", 1.412, 8.008, 8.205], ["Al", 0.0, 5.566, 8.447], ["Al", 1.412, 3.135, 8.702], ["Al", 0.0, 0.697, 8.944], ["Al", 1.412, 21.205, 9.186], ["Al", 0.0, 18.779, 9.447], ["Al", 1.412, 16.346, 9.704], ["Al", 0.0, 13.908, 9.942], ["Al", 1.412, 11.491, 10.189], ["Al", 0.0, 9.051, 10.418], ["Al", 1.412, 6.603, 10.654], ["Al", 0.0, 4.186, 10.923], ["Al", 1.412, 1.746, 11.154], ["Al", 0.0, 22.243, 11.391], ["Al", 1.412, 19.822, 11.667], ["Al", 0.0, 17.387, 11.916], ["Al", 1.412, 14.944, 12.15], ["Al", 0.0, 12.54, 12.434], ["Al", 1.412, 10.096, 12.62], ["Al", 0.0, 7.636, 12.84], ["Al", 1.412, 5.245, 13.166], ["Al", 0.0, 2.797, 13.356], ["Al", 1.412, 0.334, 13.575], ["Al", 0.0, 20.883, 13.896], ["Al", 1.412, 18.422, 14.121], ["Al", 0.0, 15.963, 14.353], ["Al", 1.412, 13.611, 14.737], ["Al", 0.0, 11.125, 14.832], ["Al", 1.412, 8.654, 14.997], ["Al", 0.0, 6.325, 15.481], ["Al", 1.412, 3.84, 15.569], ["Al", 0.0, 1.359, 15.733], ["Al", 1.412, 21.973, 16.191], ["Al", 0.0, 19.484, 16.292], ["Al", 1.412, 16.906, 16.525], ["Al", 1.412, 12.088, 17.037], ["Al", 0.0, 9.522, 17.16], ["Al", 0.0, 14.587, 17.328], ["Al", 0.0, 4.8, 17.786], ["Al", 1.412, 2.241, 17.888], ["Al", 1.412, 7.294, 18.159], ["Al", 1.412, 20.515, 18.517], ["Al", 0.0, 18.007, 18.579], ["Al", 0.0, 0.037, 18.932], ["Al", 1.412, 10.495, 19.255], ["Al", 1.412, 13.255, 19.506], ["Al", 1.412, 15.985, 19.837], ["Al", 0.0, 3.18, 19.996], ["Al", 0.0, 5.928, 20.279], ["Al", 0.0, 8.638, 20.677], ["Al", 1.412, 18.852, 20.727], ["Al", 1.412, 21.588, 21.041], ["Al", 0.0, 11.559, 21.345], ["Al", 1.412, 1.342, 21.449], ["Al", 0.0, 14.316, 21.72], ["Al", 1.412, 4.232, 22.105], ["Al", 0.0, 17.029, 22.241], ["Al", 1.412, 6.984, 22.505], ["Al", 0.0, 19.879, 22.852], ["Al", 1.412, 9.748, 22.96], ["Al", 0.0, 22.63, 23.267], ["Al", 1.412, 12.575, 23.515], ["Al", 0.0, 2.443, 23.728], ["Al", 1.412, 15.326, 23.984], ["Al", 0.0, 5.264, 24.277], ["Al", 1.412, 18.099, 24.49], ["Al", 0.0, 8.036, 24.721], ["Al", 1.412, 20.909, 25.026], ["Al", 0.0, 10.812, 25.199], ["Al", 1.412, 0.735, 25.481], ["Al", 0.0, 13.601, 25.722], ["Al", 1.412, 3.512, 25.958], ["Al", 0.0, 16.374, 26.21], ["Al", 1.412, 6.305, 26.466], ["Al", 0.0, 19.158, 26.712], ["Al", 1.412, 9.086, 26.937], ["Al", 0.0, 21.949, 27.213], ["Al", 1.412, 11.86, 27.428], ["Al", 0.0, 1.786, 27.69], ["Al", 1.412, 14.643, 27.934], ["Al", 0.0, 4.566, 28.178], ["Al", 1.412, 17.423, 28.424], ["Al", 0.0, 7.353, 28.669], ["Al", 1.412, 20.209, 28.924], ["Al", 0.0, 10.129, 29.155], ["Al", 1.412, 0.05, 29.414], ["Al", 0.0, 12.907, 29.649], ["Al", 1.412, 2.833, 29.903], ["Al", 0.0, 15.691, 30.148], ["Al", 1.412, 5.611, 30.392], ["Al", 0.0, 18.473, 30.638], ["Al", 1.412, 8.392, 30.879], ["Al", 0.0, 21.254, 31.124], ["Al", 1.412, 11.17, 31.361], ["Al", 0.0, 1.091, 31.607], ["Al", 1.412, 13.955, 31.848]], "upper_crystal": {"fills_the_heights_above_A": 31.98, "vectors_A": [[2.8246, 0.0, 0.0], [0.0, 22.9476, 0.0], [-1.4123, -10.083, 0.2459]], "atoms_A": [["Al", 1.412, -2.725, 28.907]]}}, "run_times": ["r²SCAN relaxation between two leads, in our DFT code (156 atoms): 79 s on 32 vCPUs (AMD EPYC).", "r²SCAN transmission in our DFT code (222 atoms): 2,270 s on 32 vCPUs (Intel Xeon).", "PBEsol transmission in our DFT code (222 atoms): 1,248 s on 32 vCPUs (AMD EPYC).", "LAK transmission in our DFT code (222 atoms): 3,431 s on 32 vCPUs (AMD EPYC 9755)."]}